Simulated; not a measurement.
{"formula": "CrTeBr", "space_group": "P3m1", "property": "effective masses", "method": {"name": "r²SCAN+rVV10 without spin–orbit coupling or phonons, as the bare bands' conductivity masses, averaged over each edge's carriers at 300 K", "program": "The DFT code and BoltzTraP2 26.3.1", "known_error": "We have no test on magnets, whose masses depend strongly on the functional."}, "notes": ["A carrier's mass is the harmonic mean over directions.", "The distance to the next band is the least at one k-point, among the states within 0.1 eV of the edge.", "A density-of-states mass is that of one band with both spins which would hold as many carriers.", "Spin–orbit coupling on its heavy atoms can change the masses markedly.", "Spin–orbit coupling splits a degenerate valence top, and can make the holes' density-of-states mass lighter.", "The moments are held in their order, which a real crystal may have lost at 300 K. Another order, even of nearly the same energy, can halve or double a heavy mass.", "The remaining notes are on the crystal's structure and ground state.", "Without a U, the gap in r²SCAN+rVV10 of a compound with moments on an open d shell can be several times too narrow.", "With spin–orbit coupling a gap in r²SCAN+rVV10 is usually too narrow, so it needn't be nearer the real one than the gap without.", "r²SCAN+rVV10 can choose the wrong magnetic order, or give one to a crystal that really has none."], "caution": "The crystal's structure or ground state is in some doubt; see the notes after the results.", "structure": {"cell": {"a": 3.771, "c": 6.477}, "sites": [["Cr", "1a", 0, 0, 0], ["Te", "1b", "1/3", "2/3", 0.24], ["Br", "1c", "2/3", "1/3", 0.7663]], "relaxed_in": "r²SCAN+rVV10", "starting_structure": "a calculated one from the Alexandria database"}, "values": {"electron_mass_mₑ": 1.2, "electron_masses_by_direction_mₑ": {"in the ab plane": 1.2, "along c": 1.1}, "electron_density_of_states_mass_mₑ": 1.7, "effective_density_of_conduction_states_at_300_K_per_cm3": 5.7e+19, "conduction_bottom_at": "K", "distance_to_the_next_conduction_band_of_its_spin_eV": 0.41, "distance_to_the_conduction_bottom_of_the_other_spin_eV": 1.01, "hole_mass_mₑ": 0.74, "hole_masses_by_direction_mₑ": {"in the ab plane": 0.51, "along c": 8.2}, "hole_density_of_states_mass_mₑ": 1.2, "effective_density_of_valence_states_at_300_K_per_cm3": 3.5e+19, "valence_top_at": "Γ", "distance_to_the_next_valence_band_of_its_spin_eV": 0.0, "distance_to_the_valence_top_of_the_other_spin_eV": 0.47}, "ground_state": {"method": "r²SCAN+rVV10", "program": "dft", "energy_above_hull_meV_per_atom": 0, "magnetic_order": "ferromagnetic", "kind_of_order_is_decided_in_this_method": false}, "notes_on_the_results": {"notes": ["Two bands of one spin meet at the valence top, to within 5 meV.", "The remaining notes are on the crystal's structure and ground state.", "The crystal's relaxation began in space group Cm with 3 atoms in the primitive cell, and ended within 0.03 Å of the higher symmetry of space group P3m1.", "The magnetic order is undecided, since the lowest states are too close to rank with confidence.", "The gap depends on the order: in r²SCAN+rVV10 and on the same k-points, another state, with opposed spins and no net moment, has a gap that is 0.24 eV wider."]}, "run_times": {"this_property": ["r²SCAN+rVV10 single point with band energies, 2 runs (3 atoms, 576 k-points, spin-polarised): 13 s (bands at 94 k-points) and 21 s (bands at 251 k-points) on 4 vCPUs (Intel Xeon).", "r²SCAN+rVV10 single point with band energies, 3 runs (3 atoms, 576 k-points, spin-polarised): from 8 s to 14 s (both of those: bands at 320 k-points) on 16 vCPUs (Intel Xeon), summing to 33 s.", "BoltzTraP2, band interpolation and Boltzmann transport (3 atoms, 5 bands, 597 irreducible k-points): 12 s on 4 vCPUs (Intel Xeon).", "Together these used 12 vCPU-minutes."]}}